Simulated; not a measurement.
{"material": "amorphous SiO₂/largely crystalline HfO₂ with an oxide layer of Lu", "family": "dipole layers between amorphous silica and largely crystalline hafnia", "design": {"dopant": "Lu", "codopant": null, "share": 50}, "added_cations_1e14_per_cm2": {"Lu": 7.26}, "method": "Learned potentials made this structure. NEP89 quenched the two films, and PET-MAD relaxed them, and then, with every mass set to 25 u, melted the middle of the stack at 5000 K, held it at 3200 K for 4.5 ps, cooled it to 1400 K in 9 ps and then to 100 K, and relaxed it. r²SCAN at 500 eV (PAW, Γ point, dipole correction) then relaxed it for up to 12 steps, towards 0.12 eV/Å. Atoms tagged 0 stayed where the potentials put them, and those tagged 2 moved as one body. The undoped stacks' and crystalline oxides' values were calculated beforehand in the DFT code, with the same PAW files. A threshold shift is the vacuum step of a blank, which is the same stack with a layer of HfO₂, less this stack's.", "check_against_measurements": "This method missed its check: for six elements, differences between mean shifts were 0.32 V off, where 0.25 was allowed and predicting no change gives 0.44. That supports a large change's direction, and not its size. The other quantities are unchecked. No measured shift was compared for Lu.", "limits": "There is no silicon channel, gate metal or fixed charge, and the layer was put at the interface by hand. The potentials have no explicit long-range electrostatics. PET-MAD's energies favour large dipoles more than r²SCAN's do, so it probably exaggerates differences between layers. The slab's free faces can set its gap. The melt's height is fixed by an assumed volume for each oxide, which the added thickness mostly repeats.", "note": "This is one small glass. Its step scatters from glass to glass by 0.6 to 1.2 V, depending on the layer, so only the mean of many is a prediction. A state's shares are as the DFT code divides it among the atoms, and another division would give other shares.", "zero_of_the_shifts": "The blank only adds HfO₂ to HfO₂, which should shift nothing, yet its vacuum step lies 0.26 ± 0.05 V from that of the stack with no layer, for an unknown cause. So the zero of these shifts is unsure by about that much, and those from the blank were mostly more negative than the measured ones. This layer's mean shift is negative from the blank and positive from the stack with no layer, so the calculation doesn't show which way it moves a threshold.", "threshold_shift_of_all_cells_V": {"mean": -0.252, "standard_error": 0.076, "cells": 128, "mean_from_the_stack_with_no_layer": 0.013}, "r2SCAN": {"vacuum_step_hafnia_less_silica_eV": -1.872, "slab_gap_eV": 3.633, "highest_filled_state_shares": {"O": 0.93, "Si": 0.04, "Hf": 0.0, "Lu": 0.03}, "lowest_empty_state_shares": {"O": 0.39, "Si": 0.0, "Hf": 0.61, "Lu": 0.0}, "threshold_shift_V": 0.483, "largest_force_left_eV_per_angstrom": 0.093, "dopants": {"Lu": {"effective_coordination_number": 5.26, "oxygen_bond_angstrom": 2.21, "share_of_its_oxygens_on_Si": 0.65, "share_of_its_oxygens_on_Hf": 0.39}}, "Si_O_Si_bridges": 39, "oxygens_on_one_Si": 18, "O_O_bonds": 0}, "structure_from_the_learned_potentials": {"cell_angstrom": [10.5, 10.5, 29.0], "elements": "O O O Si O O Si Si O O O O O O Si O O Si Si O O O Si O O Si Si Si Si O O O Si Si O O O O O O O O O Si O Si O O O O O O Si Si Si O Si O Si O Si O O Si O Si Si O O O O O O O Hf O O O Hf O O O Hf O O O O Hf Hf Hf O Hf Hf Hf O Hf Hf O Hf O Hf Hf O O O Hf Hf O O O O O Hf O O O Hf O O O Hf Hf O Hf O Hf Hf O O O O O O O O O Hf O O O O O O O Lu O O Lu Lu O O Lu Lu Lu O O O O O O Lu O Lu O", "tags": "00101011101100111000011000001111010101111000110011001100011111110000110021212221121112122211212111211121221221111212221222212111111222112222121211111111111111111111", "positions_angstrom": [[1.993, 1.491, 8.822], [4.124, 2.274, 7.425], [3.502, 0.306, 13.004], [9.264, 4.665, 5.9], [0.969, 6.983, 12.126], [5.684, 2.677, 5.393], [4.887, 10.034, 9.505], [3.797, 3.972, 11.042], [8.256, 0.445, 10.407], [8.797, 4.752, 7.455], [5.433, 5.344, 14.16], [0.964, 5.793, 9.759], [2.145, 7.383, 7.885], [10.11, 0.345, 8.577], [6.667, 5.089, 10.794], [1.412, 9.671, 11.994], [3.575, 3.688, 9.507], [0.971, 0.713, 7.814], [4.201, 2.12, 5.819], [4.209, 0.537, 5.457], [8.827, 8.846, 5.91], [7.082, 2.44, 11.479], [8.78, 10.026, 9.108], [0.707, 1.694, 6.532], [6.186, 9.282, 5.89], [2.077, 8.446, 6.652], [9.853, 7.606, 6.22], [4.667, 9.713, 6.278], [3.691, 1.916, 13.211], [9.432, 10.169, 14.973], [0.756, 4.36, 12.12], [6.751, 4.722, 9.211], [0.854, 7.152, 8.85], [8.529, 3.181, 11.267], [7.365, 2.613, 7.524], [6.368, 6.607, 11.154], [4.688, 10.034, 7.866], [5.878, 8.948, 10.091], [3.465, 9.995, 10.34], [0.791, 8.344, 9.943], [1.397, 9.754, 15.808], [10.065, 7.369, 7.846], [2.804, 2.816, 5.246], [7.881, 3.848, 8.442], [5.562, 0.948, 10.08], [6.815, 0.91, 11.099], [1.689, 9.894, 7.257], [1.978, 3.761, 7.523], [9.49, 2.448, 12.331], [9.544, 8.815, 12.155], [3.549, 8.567, 5.977], [7.71, 10.076, 7.913], [0.407, 0.375, 15.251], [1.328, 5.606, 11.357], [2.926, 2.761, 8.392], [8.186, 3.61, 5.227], [1.425, 3.113, 6.138], [8.712, 8.565, 9.713], [6.476, 6.495, 14.77], [6.958, 10.46, 12.471], [0.489, 8.414, 11.535], [8.05, 4.72, 11.567], [1.735, 6.876, 15.857], [3.042, 9.68, 11.882], [9.304, 6.249, 5.484], [7.235, 2.443, 5.902], [7.643, 9.903, 6.303], [7.726, 0.898, 5.611], [8.829, 3.213, 9.648], [3.009, 5.37, 11.468], [0.268, 4.088, 5.567], [0.856, 7.983, 5.669], [8.264, 4.946, 23.72], [4.738, 10.18, 18.293], [1.72, 3.194, 23.344], [5.981, 6.751, 16.323], [8.262, 1.447, 23.716], [0.249, 10.195, 21.959], [9.635, 8.444, 22.245], [4.023, 7.092, 17.915], [9.088, 3.13, 17.911], [0.247, 3.196, 21.957], [2.568, 8.408, 16.644], [2.12, 8.806, 18.612], [1.82, 1.195, 19.281], [2.972, 10.201, 21.761], [7.177, 1.174, 19.292], [1.721, 10.194, 23.346], [1.721, 6.693, 23.34], [6.972, 6.694, 23.348], [3.634, 4.825, 16.49], [2.913, 3.043, 19.529], [4.387, 8.446, 22.242], [5.714, 8.374, 17.501], [3.015, 8.446, 23.712], [8.547, 10.203, 19.603], [8.326, 6.801, 19.458], [6.432, 6.487, 18.894], [6.968, 3.194, 23.345], [3.636, 8.314, 12.415], [8.097, 3.144, 19.646], [1.695, 5.14, 16.822], [0.572, 1.445, 23.772], [8.028, 6.091, 14.844], [3.015, 4.944, 23.711], [9.635, 1.444, 22.245], [0.154, 1.828, 18.17], [5.824, 8.448, 23.773], [5.497, 3.193, 21.954], [4.126, 8.446, 20.233], [4.257, 1.493, 20.109], [0.434, 1.664, 16.217], [5.539, 1.583, 18.205], [2.974, 6.696, 21.756], [0.636, 1.048, 13.786], [5.5, 6.696, 21.958], [4.382, 1.444, 22.245], [0.574, 4.947, 23.77], [9.426, 8.407, 20.167], [8.223, 10.195, 21.761], [6.97, 10.195, 23.345], [9.633, 4.945, 22.245], [8.265, 8.444, 23.718], [5.268, 5.105, 17.91], [0.574, 8.442, 23.771], [2.904, 6.87, 19.581], [3.201, 10.18, 19.631], [6.506, 4.223, 16.574], [1.449, 6.111, 18.555], [4.314, 9.019, 15.919], [9.016, 4.972, 20.049], [8.222, 6.695, 21.762], [0.249, 6.694, 21.951], [5.823, 4.944, 23.769], [9.575, 1.536, 20.089], [4.13, 2.992, 17.98], [4.386, 4.944, 22.24], [5.821, 1.444, 23.771], [2.968, 3.19, 21.758], [3.014, 1.446, 23.72], [3.844, 4.994, 19.846], [8.219, 3.198, 21.761], [1.398, 3.492, 18.276], [5.501, 10.196, 21.952], [4.726, 6.614, 12.546], [3.359, 2.637, 11.794], [5.295, 4.424, 11.413], [9.336, 0.316, 12.853], [0.702, 3.222, 13.866], [6.305, 3.633, 19.079], [6.923, 9.302, 16.092], [8.676, 4.922, 16.453], [7.438, 8.414, 11.358], [4.929, 3.442, 15.329], [7.473, 8.822, 18.555], [5.658, 1.408, 16.243], [0.189, 4.423, 15.616], [9.032, 6.734, 17.566], [9.665, 10.402, 17.95], [6.209, 7.759, 13.723], [8.858, 8.83, 16.662], [5.205, 1.957, 13.743], [5.599, 10.301, 14.732], [2.827, 2.784, 14.289]]}, "structure_after_r2SCAN": {"cell_angstrom": [10.5, 10.5, 29.0], "elements": "O O O Si O O Si Si O O O O O O Si O O Si Si O O O Si O O Si Si Si Si O O O Si Si O O O O O O O O O Si O Si O O O O O O Si Si Si O Si O Si O Si O O Si O Si Si O O O O O O O Hf O O O Hf O O O Hf O O O O Hf Hf Hf O Hf Hf Hf O Hf Hf O Hf O Hf Hf O O O Hf Hf O O O O O Hf O O O Hf O O O Hf Hf O Hf O Hf Hf O O O O O O O O O Hf O O O O O O O Lu O O Lu Lu O O Lu Lu Lu O O O O O O Lu O Lu O", "tags": "00101011101100111000011000001111010101111000110011001100011111110000110021212221121112122211212111211121221221111212221222212111111222112222121211111111111111111111", "positions_angstrom": [[1.993, 1.491, 8.822], [4.124, 2.274, 7.425], [3.457, 0.498, 12.946], [9.264, 4.665, 5.9], [0.996, 7.043, 12.115], [5.684, 2.677, 5.393], [4.873, 10.108, 9.501], [3.786, 4.074, 10.974], [8.297, 0.52, 10.394], [8.797, 4.752, 7.455], [5.404, 5.632, 13.982], [0.922, 5.798, 9.73], [2.145, 7.383, 7.885], [10.11, 0.345, 8.577], [6.649, 5.162, 10.727], [1.296, 9.829, 11.905], [3.6, 3.741, 9.448], [0.971, 0.713, 7.814], [4.201, 2.12, 5.819], [4.209, 0.537, 5.457], [8.827, 8.846, 5.91], [7.063, 2.545, 11.403], [8.776, 10.048, 9.106], [0.707, 1.694, 6.532], [6.186, 9.282, 5.89], [2.077, 8.446, 6.652], [9.853, 7.606, 6.22], [4.667, 9.713, 6.278], [3.605, 2.119, 13.165], [9.791, 10.442, 14.716], [0.74, 4.442, 12.044], [6.729, 4.721, 9.168], [0.854, 7.152, 8.85], [8.508, 3.29, 11.258], [7.365, 2.613, 7.524], [6.364, 6.695, 10.984], [4.688, 10.034, 7.866], [5.786, 9.006, 10.179], [3.434, 10.165, 10.316], [0.821, 8.357, 9.932], [1.764, 10.44, 15.756], [10.065, 7.369, 7.846], [2.804, 2.816, 5.246], [7.881, 3.848, 8.442], [5.616, 1.013, 9.984], [6.836, 1.006, 11.047], [1.689, 9.894, 7.257], [1.978, 3.761, 7.523], [9.447, 2.594, 12.362], [9.544, 8.828, 12.167], [3.549, 8.567, 5.977], [7.71, 10.076, 7.913], [0.652, 0.808, 15.04], [1.327, 5.68, 11.306], [2.926, 2.761, 8.392], [8.186, 3.61, 5.227], [1.425, 3.113, 6.138], [8.718, 8.61, 9.748], [6.514, 6.755, 14.502], [6.896, 10.594, 12.416], [0.464, 8.441, 11.507], [8.022, 4.824, 11.532], [1.789, 7.476, 15.667], [2.973, 9.869, 11.845], [9.304, 6.249, 5.484], [7.235, 2.443, 5.902], [7.643, 9.903, 6.303], [7.726, 0.898, 5.611], [8.853, 3.27, 9.65], [2.999, 5.485, 11.365], [0.268, 4.088, 5.567], [0.856, 7.983, 5.669], [8.4, 5.489, 23.432], [4.902, 10.652, 18.019], [1.856, 3.736, 23.056], [6.123, 7.146, 16.059], [8.398, 1.99, 23.428], [0.384, 10.737, 21.671], [9.771, 8.986, 21.958], [4.178, 7.626, 17.644], [9.216, 3.64, 17.648], [0.382, 3.738, 21.669], [2.805, 8.909, 16.423], [2.274, 9.29, 18.38], [1.98, 1.713, 18.954], [3.107, 10.744, 21.473], [7.342, 1.695, 19.077], [1.857, 10.737, 23.059], [1.857, 7.236, 23.052], [7.107, 7.237, 23.06], [3.712, 5.351, 16.29], [3.09, 3.554, 19.184], [4.523, 8.989, 21.955], [5.92, 8.838, 17.206], [3.151, 8.989, 23.425], [8.727, 10.73, 19.322], [8.461, 7.332, 19.187], [6.57, 7.032, 18.609], [7.103, 3.736, 23.057], [3.47, 8.47, 12.379], [8.224, 3.673, 19.376], [1.786, 5.706, 16.597], [0.708, 1.988, 23.485], [8.053, 6.303, 14.472], [3.151, 5.486, 23.423], [9.77, 1.987, 21.957], [0.291, 2.349, 17.877], [5.96, 8.991, 23.485], [5.633, 3.736, 21.667], [4.281, 8.976, 19.962], [4.406, 2.016, 19.82], [0.392, 2.189, 15.855], [5.729, 2.044, 17.945], [3.109, 7.239, 21.469], [0.955, 1.368, 13.546], [5.635, 7.239, 21.67], [4.518, 1.986, 21.957], [0.71, 5.49, 23.482], [9.587, 8.929, 19.885], [8.358, 10.737, 21.474], [7.106, 10.737, 23.057], [9.769, 5.488, 21.958], [8.401, 8.987, 23.43], [5.405, 5.623, 17.623], [0.71, 8.984, 23.483], [3.055, 7.398, 19.312], [3.354, 10.697, 19.344], [6.591, 4.64, 16.33], [1.569, 6.618, 18.356], [4.554, 9.45, 15.653], [9.147, 5.506, 19.771], [8.357, 7.237, 21.474], [0.385, 7.236, 21.663], [5.958, 5.487, 23.482], [9.753, 2.079, 19.795], [4.277, 3.398, 17.6], [4.522, 5.487, 21.953], [5.957, 1.986, 23.483], [3.104, 3.733, 21.47], [3.149, 1.989, 23.433], [3.996, 5.494, 19.529], [8.355, 3.741, 21.473], [1.551, 3.995, 17.967], [5.637, 10.738, 21.664], [4.677, 6.828, 12.322], [3.253, 2.782, 11.733], [5.274, 4.522, 11.367], [9.796, 0.452, 12.55], [0.69, 3.507, 13.876], [6.431, 4.151, 18.828], [7.17, 9.664, 15.785], [8.753, 5.366, 16.187], [7.412, 8.505, 11.435], [4.946, 3.758, 15.199], [7.644, 9.354, 18.299], [5.957, 1.812, 16.024], [0.28, 4.952, 15.449], [9.143, 7.201, 17.281], [9.85, 10.92, 17.675], [6.246, 7.978, 13.425], [9.088, 9.276, 16.427], [5.144, 2.222, 13.613], [5.824, 10.709, 14.452], [2.856, 3.091, 14.255]]}, "run_times": ["melt and quench of 2 cells with the learned potential PET-MAD, 64 runs (164 atoms): 2,737 to 4,659 s each on 4 vCPUs (AMD EPYC, Intel Xeon).", "r²SCAN relaxation, 128 runs (164 atoms): 130 to 1,307 s each on 16 vCPUs (AMD EPYC, Intel Xeon).", "HSE06 single point, 4 runs (164 atoms): 473 to 563 s each on 16 vCPUs (AMD EPYC)."]}